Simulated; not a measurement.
{"formula": "Sc5Zr5Ga6", "space_group": "Amm2", "property": "plasma frequency and Fermi velocity", "method": {"name": "r²SCAN", "program": "The DFT code and BoltzTraP2 26.3.1", "known_error": "In our tests on 28 metals, its plasma frequencies missed the measured ones by 13% in the median and were mostly too high, most of all in the magnets Fe and FeSn, at 1.7 and 2.6 times the measured."}, "notes": ["BoltzTraP2 interpolated the bands from 1956 irreducible k-points. The sums over the Fermi surface are at 300 K, without spin–orbit coupling. The plasma frequency is Drude's, unscreened. All electrons are taken to have one mean free path λ, which isn't calculated. Correlations that make electrons heavier are left out."], "values": {"plasma_frequency_eV": 1.45, "rms_fermi_velocity_1e5_m_per_s": 1.5, "resistivity_times_mean_free_path_1e-16_ohm_m2": 38.3, "lowest_plasma_frequency_eV": 1.3, "highest_plasma_frequency_eV": 1.53, "resistivity_times_mean_free_path_along_best_axis_1e-16_ohm_m2": 35.5, "resistivity_times_mean_free_path_along_worst_axis_1e-16_ohm_m2": 43.9}, "structure": {"cell": {"a": 5.851, "b": 13.876, "c": 8.06}, "sites": [["Sc", "2a", 0, 0, 0], ["Sc", "8f", 0.25, 0.167, 0.2582], ["Zr", "2b", 0.5, 0, 0.5178], ["Zr", "4d", 0, 0.1198, 0.6391], ["Zr", "4e", 0.5, 0.1187, 0.8753], ["Ga", "2a", 0, 0, 0.3643], ["Ga", "2b", 0.5, 0, 0.1564], ["Ga", "4d", 0, 0.1991, 0.9561], ["Ga", "4e", 0.5, 0.1992, 0.5589]], "relaxed_in": "r²SCAN", "starting_structure": "a calculated one from the Materials Project"}, "ground_state": {"method": "r²SCAN", "program": "dft", "energy_above_hull_meV_per_atom": 16, "magnetic_order": "none"}, "notes_on_the_results": {"notes": ["The plasma frequency is 1.53 eV along c, 1.50 along a and 1.30 along b, with a root mean square of 1.45. On their own k-mesh, these sums have 0.73 states per eV and atom at the Fermi level.", "The resistivity times λ is 35.5 × 10⁻¹⁶ Ω m² along c, 36.4 along a and 43.9 along b, with a harmonic mean of 38.3."]}, "run_times": {"this_property": ["r²SCAN single point with band energies, 11 runs (16 atoms, 175 k-points): from 21 s (bands at 52 k-points) to 91 s (bands at 730 k-points) on 16 vCPUs (AMD EPYC), summing to 10 min.", "BoltzTraP2, band interpolation and Boltzmann transport, 5 runs (16 atoms, 9 bands): from 4 s (52 irreducible k-points) to 31 s (1,956 irreducible k-points) on 4 vCPUs (AMD EPYC), summing to 49 s.", "Together these used 2.9 vCPU-hours."]}}